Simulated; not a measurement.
{"formula": "CaScMg6", "space_group": "P-6m2", "property": "surface energy and work function", "of": {"face": "(1 0 -1 1)", "terminations": ["2 Mg, with 2 Mg at 0.67 Å and ScMg at 1.98 Å beneath it as cut", "CaMg, with ScMg at 0.61 Å beneath it as cut"]}, "method": {"name": "r²SCAN on a slab", "program": "dft", "known_error": "In our r²SCAN tests, work functions were 0.2 eV too low on average and up to 0.7 (37 faces of 16 crystals), and five elements' mean surface energies within 21% of measurement; compounds' are untested."}, "notes": ["The surface stress is rough: in our test on one face of a metal, it went from 0.8 to 1.9 N/m with the mesh and the thickness.", "The slab's two sides differ, so its energy and stress are their means, and any pair of numbers is in the order of the terminations.", "The slab is bare and stoichiometric. A learned potential (PET-OMat) chose its cut and starting positions, from which r²SCAN relaxed it, with its middle held. A reconstruction may have been missed, and no other thickness was tried."], "structure": {"cell": {"a": 6.632, "c": 5.174}, "sites": [["Ca", "1a", 0, 0, 0], ["Sc", "1d", "1/3", "2/3", 0.5], ["Mg", "3j", 0.4995, 0.5005, 0], ["Mg", "3k", 0.8258, 0.1742, 0.5]], "relaxed_in": "r²SCAN", "starting_structure": "a calculated one, made by putting other elements into a structure from the Materials Project or the Crystallography Open Database and relaxing it with the learned potential PET-OMat", "slab": {"atoms": 24, "thickness_A": 11.5, "surface_cell": {"a": 6.63, "b": 8.41, "gamma": 66.8}}}, "values": {"mean_surface_energy_J_per_m2": 0.87, "work_function_eV": [3.47, 3.0], "mean_tensile_surface_stress_averaged_over_directions_N_per_m": 0.8, "outer_atoms_move_out_from_slab_middle_A": [{"Mg": -0.13}, {"Ca": 0.25, "Mg": -0.28}]}, "ground_state": {"method": "r²SCAN", "program": "dft", "energy_above_hull_meV_per_atom": 41, "magnetic_order": "none"}, "notes_on_the_results": {"notes": ["The cut breaks 19.5 Mg–Mg (3.17 to 3.31 Å), 9.8 Ca–Mg (3.27 to 3.32 Å) and 9.8 Sc–Mg (3.22 to 3.32 Å) bonds per nm², for the two new faces together.", "Another cut of this face gives 0.88 J/m², as the mean of its two sides."]}, "run_times": {"this_property": ["The learned potential PET-OMat, first guess at the structure, which DFT may not use (8 atoms): 7 s on 4 vCPUs (AMD EPYC).", "The learned potential PET-OMat, screening and relaxations of candidate slabs, 3 runs (at most 112 atoms): from 19 s (1 face) to 3.1 min (12 faces) on 16 vCPUs (AMD EPYC), summing to 4.3 min.", "r²SCAN relaxation in a fixed cell, 5 runs (24 atoms, cell with vacuum, 4 steps): from 22 s to 1.9 min (both of those: 42 k-points) on 16 vCPUs, summing to 3.8 min.", "r²SCAN single point, 5 runs (24 atoms, cell with vacuum): from 25 s to 81 s (both of those: 81 k-points) on 16 vCPUs (Intel Xeon), summing to 4.0 min.", "r²SCAN single point, 3 runs (8 atoms): from 35 s (1,053 k-points) to 2.4 min (1,377 k-points) on 4 vCPUs (Intel Xeon), summing to 4.9 min.", "Together these used 3.6 vCPU-hours.", "These runs were for 5 cuts of its faces together."]}}